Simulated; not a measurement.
{"title": "A matched pair for the selective deposition of Mo: MoO₂Cl₂, with no inhibitor, on Rh(111) and on HfO₂", "precursor": "MoO₂Cl₂ [dichlorodioxomolybdenum]", "co-reactant": "H₂ [hydrogen]", "series": ["Selective deposition: MoO₂Cl₂ [dichlorodioxomolybdenum], with no inhibitor, on two surfaces. The first is each member in turn, and the second is amorphous HfO₂ with 6.7 OH per nm²"], "method": "Plane-wave PAW DFT, on periodic slabs. Learned potentials quenched any glass and proposed the poses and paths, and r²SCAN+rVV10 refined the lowest, so it gives the structures, bond lengths and charges. The other functionals' energies are single points on those structures, with hybrids only where the slab has a gap. A lower pose or path may exist, and only a few sorts of first reaction were searched.", "known_errors": "Such calculations failed our test of whether they predict a measured selectivity. A kinetic rule, which we fixed beforehand, turned their energies into a call of growth on one surface, on the other, or with no selectivity. It was right for 22 of 50 published cases (44%), where always saying “no selectivity” is right for 25. Of the 25 selective cases it got 6 and had 3 backwards, and it called 9 of the other 25 selective. Where all the functionals agreed it was right for 19 of 38. On 24 further cases it got 11, as does that same guess. This tests the slabs, the energies and that rule together, and says nothing of any one energy's accuracy. The simpler comparisons of rates that are given here weren't tested themselves, and neither they nor the methods' agreement should be read as a forecast of whether or where a film grows. Each surface is one small, ideal patch, which is taken to stay as it is. A rate is that of the most reactive site that was found, however scarce, so a face with few such sites can seem as reactive as one with many. Steps, grain boundaries, dirt, later reactions, the precursor's decomposition in the gas and the growth of nuclei are left out, so a ratio of first steps' rates isn't a film's selectivity. This method's transition states missed our check against measurements: r²SCAN+rVV10 put 18 of 19, mostly of small molecules on silicon and metals, lower against the gas than experiments do, and was off by 0.38 eV on average (76% of their mean size, or 3.7 decades in a rate at 250 °C), and rev-vdW-DF2 by 0.30 eV (59%). A second check judged r²SCAN+rVV10's mean errors by pass marks that we fixed beforehand. Its measurements are mostly of small molecules, and its desorptions mostly of weakly bound ones, near 200 K. The 55 free-energy barriers to desorption from metals were 22% off, mostly too high, which passes, but is no better than guessing one value for all (rev-vdW-DF2 was 30% off, mostly too low, and misses). Without Au and Ag r²SCAN+rVV10's error is 32%, which would miss. The 31 on bare oxides and graphite were 18% off, which passes (rev-vdW-DF2 was 29% off, and misses). The 20 prefactors of desorption were 1.5 decades off, mostly too high, which only just passes, but is no better than guessing one value for all. The 16 free-energy barriers to a first reaction on metals were 26% off, mostly too low, which misses (rev-vdW-DF2 was 26% off, mostly too low, and misses). The 14 free-energy barriers to a layer's decomposition on metals were 51% off, mostly too high, which misses, and is no better than guessing one value for all (rev-vdW-DF2 was 50% off, and misses). The worst was four times too high, in a perfect layer that left its fragments no free site, and 3 more layers gave no value. The 10 chances that a precursor reacts at a collision were 4.2 decades off, too high in 8, which misses, and is no better than guessing one value for all (rev-vdW-DF2 was 4.0 decades off, too high in 8, and misses). About half of those references are our estimates from the dose that saturates a face, whereas the calculation is for its best site. The 12 chances that H₂ or CH₄ reacts at a collision with a metal were 1.6 decades off, too high in 12, which passes (rev-vdW-DF2 was 1.0 decades off, too high in 10, and passes). The 43 full layers' densities were 27% off, which misses. On metals the outcome was right for 42 of 43 molecules that react on heating, and 18 of 27 that leave whole, which misses. Another 5 of its slowest cases hadn't ended. No rate was checked for a precursor of Mo, Ru or Hf, on a native oxide, or for any precursor on a layer.", "definitions": "Energies are electronic ones, in eV, with no zero-point term. A binding energy, a top and a reaction energy count from the surface and the molecule apart, and are negative where they lie lower. A reaction's top is its highest saddle, or what stands in for one, and its products may lie higher still. Its barrier is that top above the whole molecule's bound state, as it's given. No barrier was searched between that state and the gas or a path's start, so the desorption barrier is taken as the binding's size. A reaction's values are those of the site where its path was followed, and its product may lie lower at another. A table of the fastest reaction's rates takes each method's own fastest at each temperature. A star marks what is bound to the surface, and ·H a molecule or ligand that has taken up a hydrogen.", "rates": {"about": "Rates are by transition-state theory, from each named method's energies on r²SCAN+rVV10's structures, with a value for each temperature. The spread is the range of the methods' logarithms. rev-vdW-DF2 and optB88-vdW are close kin, so their agreement shows little. Gases are ideal, with their translation, rigid rotation, symmetry number and spin. Calculated vibrations are r²SCAN+rVV10's harmonic ones, of the whole molecule and of the surface's light atoms that it engages. A small imaginary one counts as real, and any under 50 cm⁻¹ is raised to that. Estimated vibrations come from a rule of ours, which turns a gas's rigid motions into soft vibrations and is fitted to calculated ones, so their prefactors are only typical ones. On 919 calculated states, most of them outside that fit, it misses the free energy's thermal part by 12% on average (about 13-fold in a rate at 280 °C), and by far more with bulky ligands, so it's shifted to match a like calculated state where there is one. Where H₂ meets a precursor's fragment, the estimate for a top or an added product is instead the median of the like calculated ones, which misses those by 7% on average. Every site is taken to cover 0.2 nm², to match the calculated one, to ignore its neighbours and to trap each molecule that strikes it while it's empty. Desorption follows from that by detailed balance. “At once” marks a constant over kT/h, about 10¹³ s⁻¹, where this theory fails and no spread is given. A reaction's rate is how fast an unreacted site is converted for good, if that were its only reaction. A product can fall back until its by-product leaves, or until a further step uses it up, which is assumed to take a second. Only the time that a site spends unreacted is counted, so a rate can exceed that step's. A reaction with no barrier, whose product lies below the bound molecule, is taken straight from the gas, with no wait as that molecule, so its rate is an upper limit. An H atom that splits off an arriving molecule on a metal is assumed not to return. The rate includes the wait for a molecule, so it can't exceed the collisions, and methods that all reach that limit may still differ on the barrier. Tunnelling, other conformers and a weakly bound molecule's free gliding are left out, so the spread isn't the whole error. These are single steps on an ideal face, and not rates of growth.", "celsius": [250, 400, 550], "pressures_Pa": {"precursor": 10, "co-reactant": 100}}, "surfaces": {"Rh(111)": {"is": "bare Rh(111)", "note": "In r²SCAN+rVV10 this slab is slightly lower with weak magnetic moments, which are probably an artefact of the functional.", "work_function_eV": {"r²SCAN+rVV10": 5.22}}, "HfO₂": {"is": "amorphous HfO₂ with 6.7 OH per nm²", "note": "This is one patch of 1.2 nm² of one glass, whose sites differ from each other and from other patches'.", "slab's_band_edges_from_the_vacuum_eV": {"r²SCAN+rVV10": {"highest_filled": -5.69, "lowest_empty": -1.4}, "HSE06-D3(BJ)": {"highest_filled": -6.39, "lowest_empty": -1.07}}}}, "precursor_on_the_clean_surfaces": {"Rh(111)": {"cell": "0.99 nm², 64 atoms before the gas, 3×3 k-points and 540 eV", "whole_molecule": {"held_by": "3 bonds between its Mo and the face's Rh, 1 bond between its Cl and the face's Rh and 2 bonds between its O and the face's Rh", "shortest_distances_Å": {"its Mo to the face's Rh": 2.66, "its Cl to the face's Rh": 2.37, "its O to the face's Rh": 2.08}, "its_most_stretched_bond": "Mo–Cl, by 10%", "bader_charge_of_the_bound_molecule_e": -0.57, "binding_energy_eV": {"r²SCAN+rVV10": -2.31, "rev-vdW-DF2": -1.8, "optB88-vdW": -1.79, "spread": "0.52 eV (23%)"}, "vibrations": "calculated", "desorption": {"log10_prefactor_per_second_at_400_C": 17.0, "log10_rate_constant_per_second": {"r²SCAN+rVV10": [-4.1, 0.6, 3.6], "rev-vdW-DF2": [0.8, 4.4, 6.7], "optB88-vdW": [0.9, 4.5, 6.7], "spread": [5.0, 3.9, 3.1]}}}, "fastest_reaction_by_r²SCAN+rVV10_at_400_C": {"equation": "MoO₂Cl₂ → MoO₂Cl* + Cl*", "doubts": ["Some of these results are doubtful; see the notes after them."], "sort": "scission of its Mo–Cl bond", "bader_charge_of_the_gas's_atoms_at_its_end_e": -0.64, "reaction_energy_eV": {"r²SCAN+rVV10": -3.19, "rev-vdW-DF2": -2.6, "optB88-vdW": -2.56, "spread": "0.63 eV (20%)"}, "vibrations": "calculated", "notes_on_the_results": {"doubts": ["No barrier was found on the path to its product, so its rate is an upper limit.", "Its reaction energy is that of a lower form of the product, to which no way was calculated."]}}, "log10_rate_of_the_fastest_reaction_per_site_per_second": {"r²SCAN+rVV10": [4.2, 4.2, 4.1], "rev-vdW-DF2": [4.2, 4.1, 2.2], "optB88-vdW": [4.2, 4.1, 2.0], "spread": [0.0, 0.1, 2.1]}, "other_reactions": [{"equation": "MoO₂Cl₂ → MoOCl₂* + O*", "no_result": "DFT followed it, but its top, its product or its rate was unsound, so its values are left out. As calculated it wasn't clearly faster than those that are given, though it might be."}]}, "HfO₂": {"cell": "1.19 nm², 105 atoms before the gas, 1×1 k-points and 540 eV", "doubts": ["Some of these results are doubtful; see the notes after them."], "whole_molecule": {"held_by": "2 bonds between its Mo and the face's O, 1 bond between its O and the face's Hf, 1 hydrogen bond between its Cl and the face's H and 1 hydrogen bond between its O and the face's H", "shortest_distances_Å": {"its Mo to the face's O": 2.07, "its O to the face's Hf": 2.21, "its Cl to the face's H": 2.14}, "its_most_stretched_bond": "Mo–Cl, by 9%", "bader_charge_of_the_bound_molecule_e": -0.22, "binding_energy_eV": {"r²SCAN+rVV10": -1.92, "rev-vdW-DF2": -1.5, "optB88-vdW": -1.7, "HSE06-D3(BJ)": -1.88, "ωB97M-V": -1.86, "spread": "0.42 eV (22%)"}, "vibrations": "calculated", "desorption": {"log10_prefactor_per_second_at_400_C": 18.1, "log10_rate_constant_per_second": {"r²SCAN+rVV10": [0.8, 4.7, 7.1], "rev-vdW-DF2": [4.8, 7.8, 9.7], "optB88-vdW": [3.0, 6.4, 8.5], "HSE06-D3(BJ)": [1.3, 5.0, 7.4], "ωB97M-V": [1.4, 5.1, 7.5], "spread": [4.0, 3.1, 2.6]}}}, "fastest_reaction_by_r²SCAN+rVV10_at_400_C": {"equation": "O–H* + MoO₂Cl₂ → O–MoO₂Cl* + HCl", "doubts": ["Some of these results are doubtful; see the notes after them."], "sort": "exchange of its Cl with the face's O–H", "lengths_at_its_top_Å": {"O–H, parting": 1.37, "H–Cl, forming": 1.44, "Mo–O, forming": 1.89}, "barrier_eV": {"r²SCAN+rVV10": 0.59, "rev-vdW-DF2": 0.48, "optB88-vdW": 0.54, "HSE06-D3(BJ)": 0.46, "ωB97M-V": 0.71, "spread": "0.25 eV (42%)"}, "reaction_energy_with_the_by_product_in_the_gas_eV": {"r²SCAN+rVV10": -1.02, "rev-vdW-DF2": -0.77, "optB88-vdW": -0.89, "HSE06-D3(BJ)": -1.1, "ωB97M-V": -1.01, "spread": "0.33 eV (32%)"}, "the_same_with_the_product_settled_to_a_lower_form_which_the_rates_do_not_use_eV": {"r²SCAN+rVV10": -1.22, "rev-vdW-DF2": -0.93, "optB88-vdW": -1.05, "HSE06-D3(BJ)": -1.31, "ωB97M-V": -1.21, "spread": "0.38 eV (31%)"}, "desorption_barrier_of_the_by_product_eV": {"r²SCAN+rVV10": 0.36, "rev-vdW-DF2": 0.33, "optB88-vdW": 0.36, "HSE06-D3(BJ)": 0.38, "ωB97M-V": 0.28, "spread": "0.10 eV (28%)"}, "vibrations": "calculated", "log10_prefactor_per_second_at_400_C": 12.4, "notes_on_the_results": {"doubts": ["An approximate top stands in for its transition state, so its rate is rough.", "Its top is a saddle that a separate search of ours found, and wasn't converged again here."]}}, "log10_rate_of_the_fastest_reaction_per_site_per_second": {"r²SCAN+rVV10": [4.2, 4.2, 4.1], "rev-vdW-DF2": [4.2, 4.2, 4.0], "optB88-vdW": [4.2, 4.2, 4.1], "HSE06-D3(BJ)": [4.2, 4.2, 4.1], "ωB97M-V": [4.2, 4.2, 4.1], "spread": [0.0, 0.0, 0.1]}, "other_reactions": [{"equation": "MoO₂Cl₂ → MoO₂Cl* + Cl*", "doubts": ["Some of these results are doubtful; see the notes after them."], "r²SCAN+rVV10": {"reaction_energy_eV": -1.87}, "notes_on_the_results": {"doubts": ["At 400 °C its product mostly falls back.", "One of its bonds parts where no saddle was located, so its saddle is that of another stage.", "Its saddle is very loose, or another motion's."]}}, {"equation": "O–H* + MoO₂Cl₂ → O–MoOCl₂(OH)*", "doubts": ["Some of these results are doubtful; see the notes after them."], "r²SCAN+rVV10": {"reaction_energy_eV": -1.96}, "notes_on_the_results": {"doubts": ["At 400 °C its product mostly falls back.", "Its reaction energy is that of a lower form of the product, to which no way was calculated."]}}], "notes_on_the_results": {"doubts": ["D3's coefficients for Mo switch near these structures, by a step of about 0.09 eV for each such atom, so HSE06-D3(BJ)'s values are less sure."]}}}, "co_reactant_on_the_clean_surface": {"Rh(111)": {"cell": "0.99 nm², 64 atoms before the gas, 3×3 k-points and 510 eV", "doubts": ["Some of these results are doubtful; see the notes after them."], "whole_molecule": {"held_by": "2 bonds between its H and the face's Rh", "shortest_distances_Å": {"its H to the face's Rh": 1.63}, "its_most_stretched_bond": "H–H, by 31%", "bader_charge_of_the_bound_molecule_e": 0.01, "binding_energy_eV": {"r²SCAN+rVV10": -0.64, "rev-vdW-DF2": -0.45, "optB88-vdW": -0.37, "spread": "0.27 eV (42%)"}, "vibrations": "calculated", "desorption": {"log10_prefactor_per_second_at_400_C": 14.0, "log10_rate_constant_per_second": {"r²SCAN+rVV10": [8.4, 9.6, 10.4], "rev-vdW-DF2": [10.2, 11.0, 11.6], "optB88-vdW": [11.0, 11.7, 12.1], "spread": [2.6, 2.1, 1.7]}}}, "fastest_reaction_by_r²SCAN+rVV10_at_400_C": {"equation": "H₂ → H* + H*", "doubts": ["Some of these results are doubtful; see the notes after them."], "sort": "scission of its H–H bond", "bader_charge_of_the_gas's_atoms_at_its_end_e": -0.37, "reaction_energy_eV": {"r²SCAN+rVV10": -1.24, "rev-vdW-DF2": -1.01, "optB88-vdW": -0.87, "spread": "0.37 eV (30%)"}, "vibrations": "calculated", "notes_on_the_results": {"doubts": ["No barrier was found on the path to its product. By r²SCAN+rVV10 at 400 °C its H could return within a second, so its rate holds only if that H is carried off."]}}, "log10_rate_of_the_fastest_reaction_per_site_per_second": {"r²SCAN+rVV10": [6.2, 6.2, 6.1], "rev-vdW-DF2": [6.2, 6.2, 6.1], "optB88-vdW": [6.2, 6.2, 6.1], "spread": [0.0, 0.0, 0.0]}, "notes_on_the_results": {"doubts": ["The bound molecule has a bond far longer than in the gas (H–H, by 31%), so it's only loosely called whole."]}}}, "co_reactant_on_what_the_precursor_leaves_at_250_C": {"HfO₂": {"the_fragment": "It's the product of O–H* + MoO₂Cl₂ → O–MoO₂Cl* + HCl. The fragment is taken as given. By r²SCAN+rVV10 at 250 °C and 10 Pa it forms at 10^4.2 s⁻¹ for each site. That first reaction has doubts of its own. An atom that is called the face's may be the fragment's.", "cell": "1.19 nm², 108 atoms before the gas, 1×1 k-points and 540 eV", "doubts": ["Some of these results are doubtful; see the notes after them."], "whole_molecule": {"held_by": "no bond or hydrogen bond, going by distances", "shortest_distances_Å": {"its H to the face's Hf": 3.26}, "bader_charge_of_the_bound_molecule_e": 0.0, "binding_energy_eV": {"r²SCAN+rVV10": -0.11, "rev-vdW-DF2": -0.09, "optB88-vdW": -0.12, "HSE06-D3(BJ)": -0.13, "ωB97M-V": -0.13, "spread": "0.04 eV (36%)"}, "vibrations": "calculated", "desorption": {"log10_prefactor_per_second_at_400_C": 12.9, "log10_rate_constant_per_second": {"r²SCAN+rVV10": [12.9, 12.9, 12.9], "rev-vdW-DF2": ["at once", 13.1, 13.0], "optB88-vdW": [12.8, 12.9, 12.8], "HSE06-D3(BJ)": [12.7, 12.8, 12.8], "ωB97M-V": [12.7, 12.8, 12.8], "spread": [null, 0.3, 0.2]}}}, "fastest_reaction_by_r²SCAN+rVV10_at_400_C": {"equation": "MoO₂Cl* + H₂ → MoHO₂* + HCl", "sort": "transfer of its hydrogen to the fragment's Cl", "lengths_at_its_top_Å": {"H–H, parting": 0.98, "H–Cl, forming": 1.57, "Mo–H, forming": 1.86}, "barrier_eV": {"r²SCAN+rVV10": 1.25, "rev-vdW-DF2": 1.19, "optB88-vdW": 1.25, "HSE06-D3(BJ)": 1.26, "ωB97M-V": 1.45, "spread": "0.26 eV (21%)"}, "top_eV": {"r²SCAN+rVV10": 1.14, "rev-vdW-DF2": 1.1, "optB88-vdW": 1.13, "HSE06-D3(BJ)": 1.13, "ωB97M-V": 1.32, "spread": "0.22 eV (19%)"}, "reaction_energy_with_the_by_product_in_the_gas_eV": {"r²SCAN+rVV10": 1.45, "rev-vdW-DF2": 1.33, "optB88-vdW": 1.4, "HSE06-D3(BJ)": 1.32, "ωB97M-V": 1.21, "spread": "0.24 eV (17%)"}, "desorption_barrier_of_the_by_product_eV": {"r²SCAN+rVV10": 0.41, "rev-vdW-DF2": 0.37, "optB88-vdW": 0.4, "HSE06-D3(BJ)": 0.39, "ωB97M-V": 0.15, "spread": "0.26 eV (63%)"}, "vibrations": "calculated", "log10_prefactor_per_second_at_400_C": 10.5}, "log10_rate_of_the_fastest_reaction_per_site_per_second": {"r²SCAN+rVV10": [-7.9, -5.2, -3.6], "rev-vdW-DF2": [-7.3, -4.9, -3.4], "optB88-vdW": [-7.6, -5.1, -3.5], "HSE06-D3(BJ)": [-7.6, -5.1, -3.5], "ωB97M-V": [-9.5, -6.6, -4.7], "spread": [2.2, 1.7, 1.3]}, "other_reactions": [{"equation": "MoO₂Cl* + H₂ → MoHOCl(OH)*", "r²SCAN+rVV10": {"top_eV": 1.35, "reaction_energy_eV": 0.51}, "notes_on_the_results": {"doubts": ["At 400 °C its product mostly falls back."]}}], "notes_on_the_results": {"doubts": ["D3's coefficients for Mo switch near these structures, by a step of about 0.09 eV for each such atom, so HSE06-D3(BJ)'s values are less sure."]}}}, "comparison": {"about": "These are calculated steps on ideal slabs, and no forecast of whether or where a film grows, even where the methods agree. A rule that we built on such steps called 22 of 50 published cases of selective deposition rightly (44%), where always saying “no selectivity” gets 25. What follows comes from the same states as the rates above. The precursor's uptake is how often an empty site gains it for at least a second. Where the bound molecule stays that long, every collision is assumed to count, less any that a calculated saddle before that state turns back. Otherwise it's the collisions times the chance of its likeliest reaction that leaves its central atom there. It has a range where a product can fall back or carry that atom off, or where the whole molecule, if it ignored its neighbours, would fill most sites but leaves within a second, as the further step that uses that state up takes a second or no time. Where r²SCAN+rVV10 has a by-product leave within that second, its calculated exit is the further step, and gives no range.", "log10_of_the_precursor's_uptake_on_Rh(111)_over_that_on_HfO₂": {"r²SCAN+rVV10": [0.0, 0.0, 0.0], "rev-vdW-DF2": [0.0, 0.0, "-1.8 to 0.1"], "optB88-vdW": [0.0, 0.0, "-2.1 to 0.0"], "spread": [0.0, 0.0, 2.1]}, "at_400_C": "By r²SCAN+rVV10, on Rh(111) the precursor is taken up by reacting (MoO₂Cl₂ → MoO₂Cl* + Cl*), at about 10^4 s⁻¹. On Rh(111) DFT didn't search for a barrier on the way to that path's start, so the rate may be too high. On HfO₂ the precursor is taken up by reacting (O–H* + MoO₂Cl₂ → O–MoO₂Cl* + HCl), at very roughly 10^4 s⁻¹. On HfO₂ the top is approximate, so the rate is rough. Its calculated uptake is within tenfold on the two by all 3 methods. It's over 1 s⁻¹ on both by all 3 methods."}}